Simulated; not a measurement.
{"step": "CH3CH2CHC* → CH3CHCHC* + H*", "face": "NiAl(110)", "about": "Part of a network of reactions for the thermal atomic layer deposition of NiAl on itself. The slab was cut from the crystal at rev-vdW-DF2's lattice (a = 2.881 Å), and is 6.2 Å thick, with its lowest 50% of atoms held and Al and Ni outermost. In rev-vdW-DF2 it had the lowest surface energy of 8 endings of 5 low-index faces that aren't polar, each in its smallest cell, at chemical potentials midway between those of the film's equilibria with its two neighbouring solids. In rev-vdW-DF2's tests of this slab with Cl, CO and an adatom, a finer k-mesh than the energies' moved an energy of adsorption by up to 0.02 eV (1.2%), a wider cell (where the site was the same) by 0.01 eV (1.1%), and more held layers by 0.04 eV (2.9%), where the percentages are of those energies' mean size.", "method": "Plane-wave PAW DFT in our DFT code. rev-vdW-DF2 made the structures and vibrations, from starts that learned potentials proposed, and r²SCAN+rVV10, optB88-vdW and RPBE are single points on those structures. optB88-vdW is close kin to rev-vdW-DF2, so their agreement shows little, and RPBE has no dispersion, so it binds large fragments too weakly. A star marks what is adsorbed. Each fragment is alone in its cell on a clean face, where a film that grows is crowded and rough. Energies are electronic, with no zero-point energy unless they say so. The slab is Al32Ni32, with its lowest 32 atoms held, in a cell of 0.94 nm² by 25 Å, with a dipole correction. Its k-mesh is 2×2 shifted for structures and 3×3 for energies, which are extrapolated from a Gaussian smearing of 0.2 eV. Each energy had a search for lower electronic states. rev-vdW-DF2's also tested for a magnet, and the other methods have spin only where it found one. Wavenumbers are with the slab held still, so by the reduced mass the stretch of a bond to one of its atoms is too low, by up to about half where that atom is much the lighter. Reactants and products are each at their lowest found, and apart, from runs that aren't among those timed here. Atoms count as bonded within 1.22 times the sum of their covalent radii plus 0.1 Å, and hollows of different stacking aren't told apart.", "search": "The learned potential PET-MAD began 18 scans and 40 guesses with the bonds half made, and refined the lowest, which it also tried at 24 other places. Another learned potential climbed from 32 copies of the lowest tops. DFT tried 3 of the lowest paths, and a lower one may exist. Moves between sites and conformers are taken to be faster than the step. One calculator jumped between all these structures, which is the likely cause of any warning on its trajectory's energy.", "known_errors": ["Against 15 barriers of small molecules on Ru, Rh, Ir and NiAl, derived from measurements (three are those of functionals that match molecular beams, one of them RPBE), the mean absolute error was 0.41 eV (46% of the mean size) in rev-vdW-DF2, 0.50 (55%) in r²SCAN+rVV10, 0.35 (39%) in optB88-vdW and 0.16 (18%) in RPBE. On average rev-vdW-DF2 put the 7 from the gas 0.56 eV (77%) too low, the 5 splittings on the surface 0.29 eV (31%) too low and the 3 recombinations 0.28 eV (22%) too high. In rev-vdW-DF2, 29 differences between them of over 0.2 eV (0.87 on average) were 58% off, and 86% had the right sign. So rev-vdW-DF2 missed our pass mark (0.2 eV and 25%, with differences under 50% off and 85% right in sign). RPBE met it. Trends between faces are barely tested. No measured case had a halogen, a precursor or a large ligand, or was on Mo or a silicide.", "A random 162 steps were searched again on PET-MAD alone, about three times as hard and from another seed. In rev-vdW-DF2 its top was over 0.1 eV lower (about 14% of a typical barrier) in 24, and that much higher in 11. Only 10 of the lower ones were converged saddles that lead to the products, and those were at most 0.5 eV lower.", "As a test of the program alone, VASP made r²SCAN+rVV10 single points on the same structures for 1099 steps of smaller fragments without spin. Its barriers differed from our DFT code's by a mean 0.004 eV (0.6% of their mean size), and by at most 0.03."], "outcome": "The top is a saddle that was converged on DFT's forces, with a negative curvature along its mode. DFT relaxations from its two sides gave the structures before and after it. Those could stop at 0.05 eV/Å, so either may be a shelf and no true minimum.", "top_above_the_reactants_eV": {"rev-vdW-DF2": 1.07, "r²SCAN+rVV10": 1.03, "optB88-vdW": 1.15, "RPBE": 1.2, "range": "0.17 eV, 15% of their mean size (0.12 eV without RPBE)"}, "reaction_energy_eV": {"rev-vdW-DF2": 0.37, "r²SCAN+rVV10": 0.22, "optB88-vdW": 0.44, "RPBE": 0.56, "range": "0.34 eV, 86% of their mean size (0.22 eV without RPBE)", "signs": "agree"}, "rates": {"about": "By transition-state theory, at kT/h over the highest in free energy of the top and the two sides, with no tunnelling, diffusion or count of equivalent paths. Where two fragments meet, a constant is per site, and is to be multiplied by both coverages. The adsorbate's atoms vibrate harmonically on a rigid slab, with imaginary modes and those under 50 cm⁻¹ raised to that, which understates the entropy of what is loosely bound.", "°C": [200, 300, 400], "forward": {"rev-vdW-DF2_zero_point_change_to_the_top_eV": -0.15, "rev-vdW-DF2_prefactor_over_the_top_at_300_°C_per_s": "2.3e+12", "log10_rate_constant_per_s": {"rev-vdW-DF2": [2.5, 4.3, 5.5], "r²SCAN+rVV10": [3.0, 4.6, 5.8], "optB88-vdW": [1.7, 3.6, 4.9], "RPBE": [1.1, 3.1, 4.5], "range": [1.9, 1.5, 1.3], "range_without_RPBE": [1.3, 1.0, 0.9]}}, "backward": {"rev-vdW-DF2_zero_point_change_to_the_top_eV": 0.0, "rev-vdW-DF2_prefactor_over_the_top_at_300_°C_per_s": "6.5e+12", "log10_rate_constant_per_s": {"rev-vdW-DF2": [5.4, 6.7, 7.6], "r²SCAN+rVV10": [4.3, 5.8, 6.9], "optB88-vdW": [5.3, 6.7, 7.6], "RPBE": [6.0, 7.3, 8.1], "range": [1.7, 1.5, 1.2], "range_without_RPBE": [1.1, 0.9, 0.7]}}}, "in_rev-vdW-DF2": {"apart": {"CH3CH2CHC*": "C to 2 Al and 2 Ni; C to 1 Ni", "CH3CHCHC*": "C to 2 Al and 2 Ni; C to 1 Ni (×2)", "H*": "H to 1 Al and 2 Ni"}, "along_the_path": {"before": {"eV_against_the_top_on_the_structures_mesh": -1.08, "parting_C4–H5_Å": 1.1, "bonded": "C to 2 Al and 2 Ni; C to 1 Ni"}, "top": {"eV_against_the_top_on_the_structures_mesh": 0.0, "parting_C4–H5_Å": 1.51, "bonded": "C to 2 Al and 2 Ni; C to 1 Ni (×2); H to 1 Ni"}, "after": {"eV_against_the_top_on_the_structures_mesh": -0.51, "parting_C4–H5_Å": 2.77, "bonded": "C to 2 Al and 2 Ni; C to 1 Ni (×2); H to 1 Al and 2 Ni"}}, "at_the_top": {"bonds_to_the_slab_Å": {"C1–Ni(s)": [1.9, 2.05], "C1–Al(s)": [2.03, 2.43], "C2–Ni(s)": [2.06], "C4–Ni(s)": [2.17], "H5–Ni(s)": [1.6]}, "own_bonds_Å": {"C1–C2": 1.42, "C2–C4": 1.46, "C4–C7": 1.51}, "bader_charge_e": -1.27, "bader_charges_e": {"C1": -1.12, "C2": -0.13, "C4": -0.08, "C7": 0.04}, "work_function_eV": {"clean": 4.89, "with_it": 4.09}, "d_band_centre_of_the_bonded_atoms_when_clean_eV": -1.53, "largest_move_of_a_slab_atom_Å": 0.66, "wavenumbers_cm-1": "983i 66 127 188 232 243 312 329 404 425 622 656 850 908 988 1059 1093 1130 1220 1274 1360 1369 1432 1438 1564 2918 2937 2986 3001 3024", "structure_Å": "C1 0.00 0.00 0.96; C2 -0.90 -0.31 2.00; H3 -1.56 0.46 2.46; C4 -1.12 -1.68 2.47; H5 -1.71 -2.55 1.38; H6 -0.20 -2.27 2.59; C7 -2.17 -1.91 3.53; H8 -1.82 -1.54 4.50; H9 -3.11 -1.39 3.28; H10 -2.41 -2.98 3.64; Al(s) 1.43 -1.11 0.04; Al(s) -1.83 1.24 -0.04; Ni(s) -1.34 -1.41 0.32; Ni(s) 0.68 1.47 -0.04"}}, "run_times": ["a search for a fragment's poses with the learned potential PET-MAD (74 atoms): 469 s on 16 vCPUs (AMD EPYC).", "a search for a step's saddles with the learned potential PET-MAD (74 atoms): 580 s on 16 vCPUs (AMD EPYC).", "rev-vdW-DF2 search for a saddle and its ends in our DFT code, with the learned potential PET-MAD choosing the steps (74 atoms): 484 s on 16 vCPUs (AMD EPYC).", "rev-vdW-DF2 relaxation of a slab in our DFT code (64 atoms): 23 s on 16 vCPUs (AMD EPYC).", "rev-vdW-DF2 single point on a slab in our DFT code, with a search for lower electronic states, 3 runs (64 to 74 atoms): 12 to 166 s each on 16 vCPUs (AMD EPYC).", "r²SCAN+rVV10 single point on a slab in our DFT code, with a search for lower electronic states, 2 runs (64 to 74 atoms): 68 to 89 s each on 16 vCPUs (AMD EPYC).", "optB88-vdW single point on a slab in our DFT code, with a search for lower electronic states, 2 runs (64 to 74 atoms): 25 to 29 s each on 16 vCPUs (AMD EPYC).", "RPBE single point on a slab in our DFT code, with a search for lower electronic states, 2 runs (64 to 74 atoms): 17 to 32 s each on 16 vCPUs (AMD EPYC).", "searches for saddles and their ends with a learned potential, and not DFT (74 atoms): 22 s on one shared H100.", "rev-vdW-DF2 force constants of an adsorbate by finite differences in our DFT code, 2 runs (74 atoms): 264 to 276 s each on 16 vCPUs (AMD EPYC)."]}